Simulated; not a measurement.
{"formula": "Sr3AsN", "space_group": "Imma", "property": "relaxed structure and formation energy", "method": {"name": "r²SCAN+rVV10", "program": "dft"}, "notes": ["A learned potential took the relaxation's first steps, and DFT finished it. No distortion of lower symmetry was looked for, except any that an order of spins or orbitals brings, so the crystal may be unstable against one.", "The hull is built from a list of measured and predicted phases of these elements, in the same method. Most of those were relaxed by a learned potential and then loosely by DFT, which in a few left the potential's cell as it was.", "A label such as Sr1 counts that element's sites, in the structure's order.", "The formation energy is relative to fcc Sr (ferromagnetic in r²SCAN+rVV10, unlike the real metal; the moments lower that metal by about 8 meV per Sr atom), grey As and N₂ molecules."], "caution": "Some of these results are doubtful; see the notes after them.", "values": {"formation_energy_eV_per_atom": -1.129, "energy_above_hull_meV_per_atom": 9, "cohesive_energy_eV_per_atom": 3.87, "band_gap_eV": 0.96, "gap_is_direct": true, "least_direct_gap_eV": 0.96, "density_g_per_cm3": 4.5, "volume_Å3_per_atom": 25.98, "magnetic_order": "none", "dimensions_of_bonding": 3, "is_polar": false, "nearest_neighbours_Å": {"Sr–N": 2.56, "Sr–As": 3.15}, "neighbours": {"Sr1": "2 N at 2.57 Å (158° apart), 3 As (1 at 3.15 and 2 at 3.61 Å) and 8 Sr (4 at 3.62 and 4 at 3.64 Å) [1 more As at 4.06 Å]", "Sr2": "2 N at 2.56 Å (163° apart), 4 As (2 at 3.31 and 2 at 3.87 Å) and 8 Sr at 3.57 to 3.68 Å [SrN₂As₄ octahedron, uneven bonds, angles 83 to 99°]", "As": "11 Sr at 3.15 to 3.87 Å", "N": "6 Sr (4 at 2.56 and 2 at 2.57 Å)"}, "lowest_mixture_of_other_formulas": [{"formula": "Sr3As2", "space_group": "Pnma", "share_of_atoms": 0.5, "formation_energy_eV_per_atom": -1.357, "structure_is_by_analogy": true}, {"formula": "Sr2N", "space_group": "R-3m", "share_of_atoms": 0.3, "formation_energy_eV_per_atom": -0.724, "structure_is_from": "the Materials Project"}, {"formula": "SrN", "space_group": "C2/m", "share_of_atoms": 0.2, "formation_energy_eV_per_atom": -0.737, "structure_is_from": "the Materials Project"}], "energy_above_that_mixture_meV_per_atom": -86}, "structure": {"cell": {"a": 7.136, "b": 10.107, "c": 7.205}, "sites": [["Sr", "4e", 0, 0.25, 0.0685], ["Sr", "8g", 0.25, 0.5366, 0.25], ["As", "4e", 0, 0.25, 0.5055], ["N", "4a", 0, 0, 0]], "relaxed_in": "r²SCAN+rVV10", "before_relaxation": {"source": "a calculated one from the Alexandria database", "space_group": "Imma", "cell": {"a": 7.222, "b": 10.23, "c": 7.274}, "sites": [["Sr", "4e", 0, 0.25, 0.0712], ["Sr", "8g", 0.25, 0.5383, 0.25], ["As", "4e", 0, 0.25, 0.5067], ["N", "4a", 0, 0, 0]]}}, "notes_on_the_results": {"notes": ["Through its 3 As and 2 N, Sr1 shares faces with 4 Sr, edges with 6 Sr, and corners with 16 Sr (Sr–N/As–Sr 113 to 180°). Through its 4 As and 2 N, Sr2 shares faces with 6 Sr, edges with 6 Sr, and corners with 20 Sr (Sr–N/As–Sr 113 to 180°).", "The crystal lies 9 meV per atom above another structure of this formula, one built by analogy with a form of Ca₃AsN, in space group Pnma. That structure has a formation energy of −1.138 eV per atom and 26.0 Å³ per atom, and is listed with 20 atoms in its primitive cell. On its own mesh of k-points, that structure's gap is 1.1 eV in r²SCAN+rVV10.", "No moments survive from a start with parallel spins.", "The band gap is direct, at Γ.", "At its size, the gap in r²SCAN+rVV10 is typically 20 to 40% too narrow, by our tests, and can be under half the real one."], "on_the_method": {"known_error": "On compounds with a large volume per atom in our tests, it missed measured formation enthalpies by 0.06 eV per atom and volumes by 1.7% on average. Its competing phases and elements may have used any of our builds. Put on one zero, their energies agreed within 0.13 meV per atom in nine of ten, but about one magnetic run in fifty ended in another state."}}, "run_times": {"relaxation_and_ground_state": ["The learned potential PET-MAD, first guess at the structure, which DFT may not use (10 atoms): 14 s on 4 vCPUs (AMD EPYC).", "r²SCAN+rVV10 single point, 2 runs (10 atoms): 11 s (144 k-points) and 13 s (48 k-points, spin-polarised) on 4 vCPUs (AMD EPYC).", "r²SCAN+rVV10 relaxation (10 atoms, 4×4×4 k-mesh, 5 steps): 11 s on 16 vCPUs (AMD EPYC).", "r²SCAN+rVV10 single point with band energies (10 atoms, 108 k-points, bands at 95 k-points): 10 s on 16 vCPUs (AMD EPYC).", "r²SCAN+rVV10 single point with band energies (10 atoms, 108 k-points, bands at 4 k-points): 11 s on 4 vCPUs (AMD EPYC).", "Together these used 8.9 vCPU-minutes."]}}